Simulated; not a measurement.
{"formula": "YCrTeO6", "space_group": "P-31c", "property": "barrier to an ion's migration", "of": {"ion": "Y", "charge": 3, "mechanism": "vacancy", "path": "the easiest that leads in all three directions"}, "method": {"name": "r²SCAN+U (U = 1 eV on Cr) in a supercell, on paths from nudged elastic bands in the learned potential PET-OMat", "program": "The DFT code, with UPET 0.3.1 and ASE 3.30 for the paths", "known_error": ""}, "notes": ["The barrier is the least energy, above the lowest form of one isolated vacancy, at which the hops that were found join into one network in three directions. The energy to make the vacancy, its binding to other defects, and zero-point motion are left out.", "The supercell has 72 atoms and repeats every 9.7 Å, with the crystal's lattice held. The vacancy is made by removing Y³⁺, against a uniform background charge, so no polaron goes with it. A real vacancy may take a lower charge than that.", "The potential's own figures come from structures that the learned potential PET-OMat relaxed and DFT didn't. The potential was trained on PBE, and has no notion of charge.", "Within one search, any second potential only recalculates the energies, with no atom moved, and its figures aren't given here.", "The search follows a limited number of forms and hops, and can miss a lower path.", "Fixed settings of the search for hops, unless a run says otherwise: BFGS relaxes the defect's forms to 0.015 eV/Å or for 150 steps, whichever comes first. Each hop is first relaxed halfway along, in up to 5 of the roomiest ways past the atoms in between. Only hops that may bear on a barrier, and a few more, get a band, by one of those ways. Another way gets one only if its middle lies below that band's top, so a lower way can be missed. A band starts with 5 to 9 images between its ends, and has springs of 1 eV/Å² and the improved tangent. FIRE moves it to 0.3 eV/Å or for 25 steps, and then, with its top image climbing and looser limits for the others, to 0.04 eV/Å or for 80 steps. A band that passes a resting place is split there. A top image that hasn't settled is then moved on its own, by BFGS. A hop is given up if its ends relax to other places, if over 0.12 eV/Å is left on its top image, or if an atom jumps over 2.2 Å between images. In a larger cell BFGS relaxes each form and saddle to 0.01 eV/Å or for 110 steps, with a saddle kept from moving along its unstable mode, or along its band if none is found. It counts as lost there if its fastest atom's distance to one of its 4 nearest neighbours changes by over 0.3 Å. Any band still running 120 minutes into the search is stopped, and so is any relaxation at 180 minutes.", "Fixed settings of the denser bands in PET-OMat: up to 12 hops that still have no saddle, and may decide the easiest path or the barrier that was asked for, get such bands from two starts, and keep the lower. Those have 7 to 35 images between their ends, whatever number the run has set, and springs of 5 eV/Å². FIRE moves them whole for up to 250 steps, and only then do their top images climb, by BFGS. They are given up 220 minutes into the search, and in this potential the search's other two limits on time are 180 minutes longer than usual.", "Fixed settings of DFT's correction of a hop: it takes up to 10 quasi-Newton steps, which start from the potential's force constants and move no atom over 0.2 Å. They end once the next is predicted to change the energy by under 0.02 eV, or 0.06 after the last that is allowed, and that change is added. A saddle whose first forces reach 0.15 eV/Å (rms) is also tested by a step off it, if any step is left.", "The values leave out spin–orbit coupling.", "The remaining notes are on the crystal's structure and ground state.", "In our tests on oxides, the gap in r²SCAN with a U missed measured ones by 0.5 eV on average, and was about as often too wide as too narrow.", "r²SCAN+U can choose the wrong magnetic order, or give one to a crystal that really has none."], "caution": "Some of these results are doubtful; see the notes after them.", "values": {"barrier_in_all_three_directions_eV": 4.08, "hops_calculated_in_DFT": [{"between": "two Y sites", "length_Å": 5.12, "direction": "along a", "saddle_above_the_lowest_form_eV": 4.08}], "neighbours_of_the_moving_ion": {"at_the_limiting_saddle": "4 O at 2.05 to 2.37 Å, 2 more O at 2.63 to 2.86 Å and 1 Cr at 2.89 Å", "nearest_other_atom_there": "O at 2.91 Å", "nearest_O_there_had_they_not_moved": "1.54 to 2.52 Å", "nearest_O_when_it_is_on_its_lattice_site": "6 at 2.30 Å"}, "by_the_learned_potential_alone": {"barrier_in_all_three_directions_without_size_correction_eV": null, "energies_along_the_limiting_hop_without_size_correction_eV": [0.02, 0.39, 1.67, 2.9, 3.26, 3.27, 3.44, 2.44, 0.81, 0.27, 0.0], "limiting_hop_bows_by_Å": 0.9}}, "structure": {"cell": {"a": 5.121, "c": 9.728}, "sites": [["Y", "2b", 0, 0, 0], ["Cr", "2c", "1/3", "2/3", 0.25], ["Te", "2d", "2/3", "1/3", 0.25], ["O", "12i", 0.009, 0.3655, 0.6403]], "relaxed_in": "r²SCAN+U (U = 1 eV on Cr)", "starting_structure": "a calculated one from the Materials Project"}, "ground_state": {"method": "r²SCAN+U", "program": "dft", "energy_above_hull_meV_per_atom": 0, "magnetic_order": "antiferromagnetic"}, "notes_on_the_results": {"notes": ["The path also needs 1 other kind of hop, with a lower saddle, which this calculation left to the potential.", "The barrier isn't corrected for the strain between the defect and its periodic copies, which is often worth 0.1 eV. The potential's correction, from a cell of 216 atoms (14.1 Å), wasn't applied, since its energies shift there against each other by up to 0.54 eV, which is more than strain would explain, so the cell's size may matter more than usual. With the larger cell's energies, the potential's own barrier would go from 3.44 to 3.61 eV. No elastic band was run there, and its forms and saddles were only relaxed again, so one of them may have turned into another. By a sum over point charges, the charge's interaction with its copies makes the barrier too high by about 5.1 eV divided by the static permittivity, which wasn't calculated.", "The supercell's net moment is 0.0 μB with the vacancy at rest, and 0.0 at the saddle. Each was started from one pattern of spins, and other states of the spins or orbitals, which weren't searched, could shift the barrier.", "On the potential's vacancy and saddle, r²SCAN+U found forces of 1.14 eV/Å (rms). Relaxing them in r²SCAN+U moved atoms by up to 0.14 Å. That took 2 steps for the vacancy and 2 steps for the saddle.", "Of 4 candidate hops, the potential has a finished band for 3. The search dropped 1 of the 4 beforehand, for lying over about 5 eV halfway or for sliding to another resting place. With no correction for the cell's size, it has the limiting hop's top at 3.44 eV. The lowest hop that this calculation left to the potential is one of 4.86 Å along c, with its top at 2.42 eV.", "The easiest path, which crosses the crystal along c, takes 3.65 eV, by a calculation that rests partly on structures which only the potential relaxed.", "The potential's own barrier has no value, since the top of a hop that may decide the barrier changes from 2.42 to 2.96 eV between supercells of 72 and 216 atoms. Taken as they stand, its energies give 3.44 eV in this supercell. The potential's own barrier is rough, as any over 3 eV is, since a potential learns few cells that are so squeezed. PET-OMat learned the oxides and fluorides of Cr with a Hubbard U. PET-OMat takes no spins as input, and learned mostly from parallel ones.", "The remaining notes are on the crystal's structure and ground state.", "Learned potentials relaxed some other structures of this formula and put them higher, and DFT didn't calculate them, so one may still be lower."]}, "run_times": {"this_property": ["The learned potential PET-OMat, relaxations and nudged elastic bands for a vacancy's hops, then single points of the smaller cell in MACE-MPA-0 (71 atoms, at least 3 paths, minima and saddles relaxed again with 215 atoms): 39 min on 16 vCPUs (Intel Xeon).", "The learned potential PET-OMat, finite-difference Hessian to precondition DFT's steps, 2 runs (71 atoms): 49 to 54 s each on 4 vCPUs (AMD EPYC).", "r²SCAN+U single point, 7 runs (71 atoms, 1 k-point, spin-polarised, charged cell): 32 to 40 s each on 4 vCPUs (AMD EPYC), summing to 4.2 min.", "Together these used 11 vCPU-hours."]}}